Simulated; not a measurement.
{"formula": "NaCaP3O9", "space_group": "P-1", "property": "elastic stiffness", "method": {"name": "r²SCAN, from the stresses under strains of about 1% with the atoms relaxed, at 0 K", "program": "dft", "known_error": "In our tests of r²SCAN on semiconductors and insulators without moments, the bulk modulus was typically 6% from the measured one (167 crystals), and the shear modulus 4%, mostly too high (57)."}, "notes": ["The constants are the independent ones, in Voigt's notation, with x along a and y in the plane of a and b.", "The first three moduli are a polycrystal's, as Hill's means of Reuss's and Voigt's bounds, and they give the sound speeds and the Debye temperature. The hydrostatic bulk modulus is a single crystal's, in the limit of zero pressure. The minimum conductivity is Cahill's estimate of what vibrations alone would carry in the same solid fully disordered, at high temperature, and isn't the crystal's.", "An elastically stable crystal can still have unstable vibrations.", "The remaining notes are on the crystal's structure and ground state.", "The gap in r²SCAN is typically 20 to 30% too narrow, by our tests."], "values": {"bulk_modulus_GPa": 59.8, "shear_modulus_GPa": 30.6, "young_modulus_GPa": 78.5, "poisson_ratio": 0.28, "elastically_stable": true, "elastic_constants_GPa": {"C11": 171, "C12": 32.3, "C13": 35.8, "C22": 101, "C23": 33.5, "C33": 87.0, "C44": 27.1, "C55": 30.9, "C66": 27.7, "C14": 8.3, "C15": -0.1, "C16": -19.6, "C24": -4.0, "C25": 2.3, "C26": 3.6, "C34": 1.8, "C35": 9.7, "C36": 2.0, "C45": 5.4, "C46": 7.3, "C56": -0.7}, "density_g_per_cm3": 2.86, "hydrostatic_bulk_modulus_GPa": 57.3, "bulk_modulus_bounds_GPa": [57.3, 62.4], "shear_modulus_bounds_GPa": [27.0, 34.3], "universal_anisotropy_index": 1.4, "bulk_over_shear_modulus": 1.95, "young_moduli_along_x_y_z_GPa": [126, 82.1, 68.4], "linear_compressibilities_along_x_y_z_per_TPa": [3.05, 6.29, 8.14], "longitudinal_sound_speed_km_per_s": 5.93, "transverse_sound_speed_km_per_s": 3.27, "mean_sound_speed_km_per_s": 3.65, "debye_temperature_K": 469, "minimum_lattice_thermal_conductivity_W_per_m_K": 1.3}, "measured": ["Measured: density 2.865 g/cm³ (triclinic, crystalline polyphosphate fibre)."], "structure": {"cell": {"a": 6.734, "b": 6.943, "c": 7.633, "alpha": 83.57, "beta": 81.29, "gamma": 82.87}, "sites": [["Na", "2i", 0.0353, 0.1257, 0.1595], ["Ca", "2i", 0.4869, 0.7741, 0.863], ["P", "2i", 0.1157, 0.6147, 0.2198], ["P", "2i", 0.3106, 0.8351, 0.4477], ["P", "2i", 0.3329, 0.298, 0.7762], ["O", "2i", 0.1222, 0.3646, 0.7111], ["O", "2i", 0.1598, 0.7677, 0.0689], ["O", "2i", 0.1805, 0.4061, 0.1968], ["O", "2i", 0.191, 0.669, 0.3958], ["O", "2i", 0.2622, 0.8432, 0.6436], ["O", "2i", 0.2855, 0.0154, 0.3247], ["O", "2i", 0.328, 0.1167, 0.9043], ["O", "2i", 0.4191, 0.4573, 0.8448], ["O", "2i", 0.4569, 0.2563, 0.5859]], "relaxed_in": "r²SCAN", "starting_structure": "a calculated one from the Materials Project"}, "ground_state": {"method": "r²SCAN", "program": "dft", "energy_above_hull_meV_per_atom": 0, "magnetic_order": "none"}, "run_times": {"this_property": ["r²SCAN relaxation in a fixed cell for the elastic constants, 13 runs (28 atoms, 60 k-points): from 22 s to 63 s (both of those: 7 steps) on 16 vCPUs (AMD EPYC), summing to 7.5 min."]}}